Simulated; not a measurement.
{"material": "amorphous Ta₅₀La₃₁Hf₁₉ oxide", "nominal_atomic_percent": {"Hf": 6.14, "La": 10.02, "O": 67.69, "Ta": 16.16}, "how_its_cells_were_made": "The learned potential PET-MAD-S 1.6 cooled 6 melts of about 99 atoms (starting temperature 4200 to 4500 K) at 93 to 99 K/ps, with its pressure corrected to DFT's, to 45% of their starting temperature, and then to 300 K in a few ps. VASP, in r²SCAN+rVV10 without spin, then relaxed each glass's atoms and volume at 0 K. Springs kept the hot anions from pairing. So fast a quench leaves more disorder than a real glass has, and the composition may really crystallise or unmix.", "cell": "Number 2 of 6. One cell's values scatter about the glass's.", "atoms_in_the_cell": {"Hf": 6, "La": 10, "O": 67, "Ta": 16}, "structure": {"method": "A learned potential's quench, last relaxed in r²SCAN+rVV10 by our DFT code.", "cubic_cell_side_angstrom": 11.239, "positions_angstrom": {"Hf": [[4.29, 2.81, 1.42], [3.67, 7.32, 6.75], [7.1, 4.04, 2.26], [6.86, 3.83, 7.49], [8.93, 7.26, 6.31], [1.24, 1.81, 1.59]], "La": [[2.98, 3.33, 5.79], [6.29, 9.13, 9.19], [8.67, 7.08, 1.83], [3.75, 8.94, 3.41], [2.95, 7.84, 10.11], [10.3, 3.82, 3.79], [9.01, 0.47, 6.52], [9.59, 3.8, 10.99], [1.38, 1.19, 9.0], [0.92, 9.59, 7.01]], "O": [[11.22, 0.21, 5.66], [7.24, 2.18, 6.43], [2.8, 5.49, 6.77], [1.92, 7.57, 7.85], [2.84, 11.1, 4.42], [5.68, 4.01, 5.38], [4.7, 7.76, 8.26], [1.25, 9.91, 9.57], [5.28, 7.53, 10.83], [4.53, 3.82, 10.88], [0.55, 0.04, 2.33], [10.67, 7.82, 7.38], [1.06, 2.15, 3.82], [7.98, 3.06, 3.91], [2.34, 3.66, 1.46], [10.94, 8.39, 1.77], [4.61, 6.81, 5.04], [7.24, 5.72, 3.51], [9.79, 7.19, 4.12], [9.33, 6.22, 10.78], [10.12, 5.54, 6.28], [6.25, 2.47, 8.99], [2.17, 9.61, 0.8], [2.84, 4.7, 3.95], [4.77, 1.42, 5.45], [2.13, 7.31, 2.99], [2.6, 0.3, 7.12], [5.34, 10.61, 7.52], [3.23, 1.25, 2.07], [3.18, 9.14, 6.05], [0.84, 4.11, 6.65], [7.41, 0.32, 4.55], [7.79, 9.1, 2.85], [5.04, 1.27, 0.16], [10.84, 2.85, 1.4], [9.87, 2.71, 6.19], [11.02, 2.95, 9.03], [7.33, 2.86, 0.58], [9.59, 9.06, 10.28], [5.25, 4.89, 8.06], [7.08, 7.71, 5.34], [5.42, 9.88, 4.83], [4.19, 10.13, 10.19], [7.27, 10.97, 10.65], [8.58, 4.11, 8.45], [0.36, 5.59, 2.69], [0.73, 9.39, 4.26], [0.98, 6.97, 5.32], [5.04, 4.61, 2.14], [2.12, 1.09, 11.12], [4.68, 10.18, 1.76], [9.04, 4.66, 2.0], [5.44, 7.51, 2.46], [8.39, 7.43, 8.32], [10.52, 0.09, 8.38], [5.76, 2.36, 2.87], [8.14, 10.44, 8.29], [3.02, 2.88, 8.28], [0.44, 7.7, 10.46], [8.72, 1.64, 9.97], [6.98, 5.66, 0.85], [8.84, 9.42, 5.67], [11.0, 5.66, 8.66], [3.25, 6.27, 0.96], [10.69, 11.16, 11.12], [2.7, 5.56, 9.56], [7.5, 5.57, 6.45]], "Ta": [[10.29, 3.87, 7.55], [7.29, 9.5, 4.52], [0.38, 9.5, 0.02], [4.16, 10.92, 6.2], [6.49, 1.99, 4.65], [1.06, 0.21, 4.13], [3.88, 4.26, 9.19], [10.01, 7.24, 9.41], [9.21, 11.0, 9.76], [0.87, 6.1, 6.95], [3.67, 10.99, 0.5], [6.23, 5.86, 5.02], [5.22, 6.39, 1.07], [2.22, 5.39, 2.4], [6.78, 1.6, 10.53], [0.29, 7.73, 3.51]]}}, "density": {"method": "The volume that VASP's r²SCAN+rVV10 gave after the learned potential's quench.", "known_error": "It was 4% from the measured density (root mean square) in 45 oxide glasses and dense films.", "g_per_cm3": 7.52}, "thermal_conductivity": {"method": "Calculated by the harmonic theory of Allen and Feldman, in r²SCAN+rVV10 without spin, by our plane-wave PAW DFT code. That relaxed the cell's atoms again at its volume, to 0.003 eV/Å, and found its force constants by perturbation theory, at 500 eV and Γ. They were interpolated to 4×4×4 wavevectors, with the long-ranged forces of the Born charges. A mode's diffusivity sums its couplings to the others by the heat flux, and we gave that sum's delta function a Gaussian's standard deviation of 1 meV, which is four spacings of the lower half of the modes. The modes have Bose–Einstein statistics, and the structure is frozen at every temperature. Anharmonicity, the long free paths of sound waves, any electrons' heat and a film's interfaces are left out.", "known_error": "It usually reads low, and it failed its check on films. For about 55 bulk oxide glasses at room temperature, it gave a median 0.8 of the measured value, and 0.65 to 1.1 for eight in ten. About a quarter of those were measured as diffusivities, which we multiplied by our own heat capacities. For 19 oxide and nitride films the median was 0.8 too, but that range was 0.5 to 1.6, and it predicted the changes between one laboratory's films no better than assuming none. In–Zn and In–Ga–Zn oxides read 0.45 to 0.75, and no oxide of Hf or Zr could be checked. Other temperatures are nearly unchecked, and the cold values can be much lower still, as Si₃N₄'s was at 100 K.", "at_300_k_w_per_m_k": 0.678, "along_x_y_and_z_at_300_k_w_per_m_k": [0.651, 0.718, 0.666], "by_temperature_w_per_m_k": {"100 K": 0.368, "150 K": 0.486, "200 K": 0.571, "250 K": 0.633, "300 K": 0.678, "400 K": 0.736, "500 K": 0.769, "600 K": 0.789}}, "dielectric_response": {"method": "Perturbation theory in r²SCAN+rVV10 by our DFT code, on a shifted 2×2×2 mesh, with the ions' part from the harmonic modes at Γ. One soft mode can dominate that part in a cell.", "known_error": "These weren't themselves checked against measurements. In 356 oxide cells both constants were a median 2% above those of a method in VASP, whose static constant erred by about 25% against measured oxides. That one was 1.6 to 1.8 times too high for five of nine films with much La or Zr, and only 0.4 to 0.6 of the four highest measured constants, those of Nb₂O₅, SrTa₂O₆, LaLuO₃ and a bismuth borate.", "electronic_dielectric_constant": 4.13, "static_dielectric_constant": 19.6, "mean_born_charges_e": {"Hf": 4.88, "La": 4.43, "O": -2.43, "Ta": 5.57}}, "run_times": ["r²SCAN+rVV10 relaxation, perturbation theory with a field and Allen–Feldman sums in our DFT code (99 atoms): 634 s on 16 vCPUs (AMD EPYC)."]}